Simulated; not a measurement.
{"formula": "Ca2ZrSnO6", "space_group": "R3", "property": "surface energy and band edges", "of": {"face": "(0 0 0 1)", "terminations": ["Sn, with 3 O at 1.03 Å beneath it as cut", "Ca, with 3 O at 0.47 Å and Zr at 1.50 Å beneath it as cut"]}, "method": {"name": "r²SCAN on a slab", "program": "dft"}, "notes": ["The cut breaks 10.9 Ca–O (2.50 Å) and 10.9 Sn–O (2.10 Å) bonds per nm², for the two new faces together.", "The slab's two sides differ, so its energy and stress are their means, and any pair of numbers is in the order of the terminations.", "The slab is bare and stoichiometric. A learned potential (PET-OMat) chose its cut.", "The values leave out spin–orbit coupling.", "The remaining notes are on the crystal's structure and ground state.", "The gap in r²SCAN is typically 20 to 30% too narrow, by our tests."], "caution": "Some of these results are doubtful; see the notes after them.", "values": {"mean_surface_energy_J_per_m2": null, "ionisation_energy_eV": null, "electron_affinity_eV": null}, "structure": {"cell": {"a": 5.631, "c": 14.148}, "sites": [["Ca", "3a", 0, 0, 0], ["Ca", "3a", 0, 0, 0.4991], ["Zr", "3a", 0, 0, 0.2274], ["Sn", "3a", 0, 0, 0.7259], ["O", "9b", 0.0771, 0.344, 0.799], ["O", "9b", 0.0805, 0.732, 0.3002]], "relaxed_in": "r²SCAN", "starting_structure": "a calculated one from the Alexandria database", "slab": {"atoms": 50, "thickness_A": 23.6, "surface_cell": {"a": 5.63, "b": 5.63, "gamma": 120.0}}}, "ground_state": {"method": "r²SCAN", "program": "dft", "energy_above_hull_meV_per_atom": 21, "magnetic_order": "none"}, "notes_on_the_results": {"notes": ["As cut, the slab has an electric field inside, from a polar cut or from charge that passes between its sides, and it wasn't relaxed. Another termination of this face needn't have one. Such a field tilts a slab's levels, and makes its energy depend on its thickness. So its figures are unreliable, and none is given as a value.", "The remaining notes are on the crystal's structure and ground state.", "The crystal lies 21 meV per atom above another structure of this formula, one from our own calculations in space group P2_1/c."], "on_the_method": {"known_error": "None applies, since it gives no value."}}, "run_times": {"this_property": ["The learned potential PET-OMat, first guess at the structure, which DFT may not use (10 atoms): 7 s on 4 vCPUs (AMD EPYC).", "The learned potential PET-OMat, screening and relaxations of candidate slabs, 5 runs (at most 128 atoms): from 80 s (1 face) to 6.0 min (13 faces) on 16 vCPUs, summing to 13 min.", "r²SCAN single point, 26 runs: from 19 s (40 atoms, 6 k-points, cell with vacuum) to 15 min (100 atoms, 60 k-points, cell with vacuum) on 16 vCPUs, summing to 77 min.", "r²SCAN single point, 6 runs: from 12 s (10 atoms, 96 k-points) to 26 s (20 atoms, 54 k-points) on 4 vCPUs (Intel Xeon), summing to 95 s.", "r²SCAN relaxation in a fixed cell, 5 runs (cell with vacuum): from 32 s (40 atoms, 6 k-points, 7 steps) to 14 min (100 atoms, 28 k-points, 9 steps) on 16 vCPUs, summing to 20 min.", "HSE06 single point with band energies (10 atoms, 50 k-points, bands at 4 k-points): 15 s on 16 vCPUs (AMD EPYC).", "r²SCAN single point with band energies, 2 runs (10 atoms, bands at 1 k-point): 6 s (50 k-points) and 6 s (4×4×4 k-mesh) on 4 vCPUs (Intel Xeon).", "r²SCAN single point with band energies (60 atoms, 12 k-points, bands at 29 k-points, cell with vacuum): 1.9 min on 16 vCPUs (Intel Xeon).", "HSE06 single point, 2 runs (cell with vacuum): 89 s (40 atoms, 6 k-points) and 5.5 min (60 atoms, 12 k-points) on 16 vCPUs (Intel Xeon).", "Together these used 32 vCPU-hours.", "These runs were for 7 cuts of its faces together."]}}